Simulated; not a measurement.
{"material": "amorphous Sn₄₆Ga₃₄In₂₀ oxide", "nominal_atomic_percent": {"Ga": 12.45, "In": 7.33, "O": 63.37, "Sn": 16.85}, "how_its_cells_were_made": "The learned potential PET-MAD-S 1.6 cooled 6 melts of about 101 atoms (starting temperature 3400 to 3900 K) at 75 to 86 K/ps, with its pressure corrected to DFT's, to 45% of their starting temperature, and then to 300 K in a few ps. VASP, in r²SCAN+rVV10 without spin, then relaxed each glass's atoms and volume at 0 K. Springs kept the hot anions from pairing. So fast a quench leaves more disorder than a real glass has, and the composition may really crystallise or unmix.", "cell": "Number 6 of 6. One cell's values scatter about the glass's.", "atoms_in_the_cell": {"Ga": 13, "In": 7, "O": 64, "Sn": 17}, "structure": {"method": "A learned potential's quench, last relaxed in r²SCAN+rVV10 by our DFT code.", "cubic_cell_side_angstrom": 10.779, "positions_angstrom": {"Ga": [[4.82, 9.76, 3.92], [0.62, 8.12, 8.21], [9.43, 1.72, 3.24], [1.16, 9.41, 0.43], [4.94, 10.76, 7.1], [6.13, 3.9, 3.16], [1.63, 0.23, 3.07], [8.5, 3.32, 0.38], [4.05, 3.78, 0.48], [6.53, 5.09, 5.8], [3.78, 0.18, 1.1], [7.67, 8.66, 7.44], [9.58, 7.79, 0.33]], "In": [[1.34, 7.22, 2.83], [5.67, 9.3, 9.66], [1.85, 5.65, 6.67], [9.59, 7.13, 5.24], [9.0, 0.24, 9.98], [9.47, 10.68, 6.2], [1.31, 5.38, 0.23]], "O": [[10.18, 3.72, 1.2], [4.91, 1.55, 0.68], [2.22, 7.66, 7.31], [8.54, 6.95, 3.3], [7.42, 4.52, 1.63], [10.75, 0.89, 2.22], [2.9, 5.5, 4.82], [1.83, 7.57, 0.5], [8.46, 0.55, 4.38], [2.26, 3.3, 0.04], [4.26, 9.24, 0.43], [3.07, 4.9, 8.14], [0.72, 3.84, 6.57], [0.21, 9.38, 6.91], [8.46, 8.78, 5.79], [1.6, 5.06, 2.36], [1.42, 9.47, 9.32], [8.38, 5.03, 10.14], [3.01, 2.71, 5.09], [2.13, 0.43, 0.24], [4.4, 3.96, 2.34], [4.41, 0.12, 8.98], [7.87, 2.19, 9.78], [10.63, 1.73, 10.03], [3.41, 5.56, 0.13], [10.34, 7.31, 9.51], [2.16, 2.11, 2.55], [2.14, 2.12, 8.12], [8.36, 5.39, 5.92], [10.46, 5.33, 4.29], [5.52, 4.33, 10.16], [6.12, 1.46, 7.16], [10.4, 6.5, 1.44], [2.95, 10.67, 6.86], [8.53, 10.25, 8.1], [3.45, 7.29, 2.82], [6.42, 4.46, 7.67], [10.75, 2.38, 4.56], [1.26, 0.05, 4.85], [8.29, 2.36, 6.2], [6.03, 5.64, 3.98], [6.01, 3.44, 5.04], [3.57, 10.67, 2.89], [5.91, 9.19, 7.61], [6.3, 1.96, 3.07], [7.83, 7.07, 8.33], [10.61, 6.51, 7.07], [0.33, 4.79, 9.3], [5.66, 6.77, 1.57], [6.31, 9.9, 2.49], [9.23, 3.8, 7.91], [0.75, 7.86, 4.67], [5.38, 0.11, 5.24], [7.8, 7.61, 0.65], [7.12, 10.38, 10.68], [10.06, 9.56, 0.33], [3.62, 8.67, 5.02], [10.71, 1.35, 7.15], [5.38, 7.05, 9.69], [5.88, 8.2, 4.2], [5.2, 6.31, 6.45], [1.32, 9.35, 2.27], [8.63, 3.49, 3.64], [8.44, 1.67, 1.42]], "Sn": [[1.49, 1.82, 5.92], [6.73, 1.58, 5.06], [0.31, 2.97, 8.46], [6.98, 7.95, 2.58], [0.89, 2.18, 0.97], [6.72, 5.88, 0.09], [7.38, 2.77, 7.97], [3.83, 7.32, 0.87], [9.64, 3.82, 5.5], [9.37, 5.13, 2.61], [4.43, 6.81, 4.58], [2.71, 3.86, 3.5], [4.85, 5.54, 8.37], [9.35, 5.78, 8.49], [6.63, 0.82, 1.45], [1.89, 9.11, 5.84], [2.46, 0.3, 8.84]]}}, "density": {"method": "The volume that VASP's r²SCAN+rVV10 gave after the learned potential's quench.", "known_error": "It was 4% from the measured density (root mean square) in 45 oxide glasses and dense films.", "g_per_cm3": 6.3}, "thermal_conductivity": {"method": "Calculated by the harmonic theory of Allen and Feldman, in r²SCAN+rVV10 without spin, by our plane-wave PAW DFT code. That relaxed the cell's atoms again at its volume, to 0.003 eV/Å, and found its force constants by perturbation theory, at 500 eV and Γ. They were interpolated to 4×4×4 wavevectors, with the long-ranged forces of the Born charges. A mode's diffusivity sums its couplings to the others by the heat flux, and we gave that sum's delta function a Gaussian's standard deviation of 1.1 meV, which is four spacings of the lower half of the modes. The modes have Bose–Einstein statistics, and the structure is frozen at every temperature. Anharmonicity, the long free paths of sound waves, any electrons' heat and a film's interfaces are left out.", "known_error": "It usually reads low, and it failed its check on films. For about 55 bulk oxide glasses at room temperature, it gave a median 0.8 of the measured value, and 0.65 to 1.1 for eight in ten. About a quarter of those were measured as diffusivities, which we multiplied by our own heat capacities. For 19 oxide and nitride films the median was 0.8 too, but that range was 0.5 to 1.6, and it predicted the changes between one laboratory's films no better than assuming none. In–Zn and In–Ga–Zn oxides read 0.45 to 0.75, and no oxide of Hf or Zr could be checked. Other temperatures are nearly unchecked, and the cold values can be much lower still, as Si₃N₄'s was at 100 K.", "at_300_k_w_per_m_k": 0.791, "along_x_y_and_z_at_300_k_w_per_m_k": [0.753, 0.785, 0.834], "by_temperature_w_per_m_k": {"100 K": 0.413, "150 K": 0.561, "200 K": 0.665, "250 K": 0.738, "300 K": 0.791, "400 K": 0.855, "500 K": 0.891, "600 K": 0.913}}, "dielectric_response": {"method": "Perturbation theory in r²SCAN+rVV10 by our DFT code, on a shifted 2×2×2 mesh, with the ions' part from the harmonic modes at Γ. One soft mode can dominate that part in a cell.", "known_error": "These weren't themselves checked against measurements. In 356 oxide cells both constants were a median 2% above those of a method in VASP, whose static constant erred by about 25% against measured oxides. That one was 1.6 to 1.8 times too high for five of nine films with much La or Zr, and only 0.4 to 0.6 of the four highest measured constants, those of Nb₂O₅, SrTa₂O₆, LaLuO₃ and a bismuth borate.", "electronic_dielectric_constant": 4.14, "static_dielectric_constant": 13.3, "mean_born_charges_e": {"Ga": 3.08, "In": 3.36, "O": -2.06, "Sn": 4.02}}, "run_times": ["r²SCAN+rVV10 relaxation, perturbation theory with a field and Allen–Feldman sums in our DFT code (101 atoms): 625 s on 16 vCPUs (AMD EPYC)."]}